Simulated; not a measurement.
{"material": "Nb on c-BN(001)", "family": "contacts to nitride semiconductors", "design": {"semiconductor": "c-BN", "face": "(001)", "contact": "Nb"}, "name": "Nb on c-BN(001)", "semiconductor": "c-BN", "semiconductor_face": "(001)", "contact": "Nb", "contact_structure": "bcc", "contact_space_group": "Im-3m", "spin": "none, so any magnetic order is left out", "terminating_element": null, "segregated_element": null, "method": "Periodic cells of alternating semiconductor and contact, each with two interfaces and its own orientation of the contact, which takes the strain. The learned potential PET-MAD chose each cell's endings and arrangement. Our DFT code then relaxed all but the semiconductor's middle in r²SCAN (PAW, 480 eV). A barrier joins r²SCAN's Fermi level to the bulk's HSE06 band edges through the electrostatic potential in that middle, with spin–orbit coupling in the valence edge. It and the interface energy are means of the cell's two interfaces. The interface energy is against the bulk semiconductor and the strained contact, whose strain energy is the learned potential's, at the chemical potentials given, which are in the middle of any range that is left free, and against the pure element for any added atoms. That with no reservoir has each cell at the potentials that favour it least, of those that the two crystals allow. A relaxation has settled once its forces are under 0.12 eV/Å and the next step promises under 0.03 eV, or once they are under 0.35 eV/Å and two steps have gained under 0.03 eV.", "check_against_measurements": {"summary": "This method failed its comparison with measurements on such contacts. Against published electron barriers of 13 contacts on GaN and AlN, it was 1.16 eV off (root mean square), though studies of n-type and p-type layers differ by more than that among themselves. Within one study, the difference between two contacts was 1.00 eV off, which is worse than the 0.42 eV of predicting none. AlGaN₂, BN, most compounds and interface energies are unchecked. That comparison came before the search was made to favour stoichiometric faces, and a rerun of most of its cases was still worse than predicting none. The calculated gaps of GaN and AlN are 3.15 and 5.61 eV, against a measured 3.43 (Liu et al., MRS Proceedings) and 6.02 (Physical Review B 82, 075208, 2010). So these values are this method's, and aren't known to be a real contact's.", "properties": {}}, "notes": ["every interface is clean and at 0 K; the search lets the outer 3 to 4 Å of each crystal mix, which for a reactive metal can take up most or all of the contact, as that may be only 11 Å thick", "the search is short and can miss the lowest arrangement, and the barriers have no image lowering or band bending", "the k-mesh is shifted to leave out the zone's centre, so states at a band's very edge aren't sampled; a negative barrier means that the Fermi level lies in the band, and its size is rough", "VASP supplied the band edges' small steps from the k-mesh to the true extrema, and the spin–orbit shift", "in choosing the cells, any more or less N than a stoichiometric face has was priced at whichever end of the semiconductor's range of chemical potentials favours it least"], "caution": "Some of these results are doubtful; see the notes after them.", "electron_barrier_eV": 2.9, "hole_barrier_eV": 2.88, "hse06_band_gap_eV": 5.78, "interface_energy_J_per_m2": 3.17, "interface_energy_with_no_reservoir_J_per_m2": 3.43, "values_are": "means over the cells", "cells_without_a_result": 0, "barrier_standard_error_eV": 0.25, "barrier_standard_error_is": "from the difference between a cell's two interfaces", "chemical_potentials_against_the_elements_eV": {"B": -1.32, "N": -1.32, "Nb": 0.0}, "cells": [{"contact_face": "(110)", "contact_strains_percent": [2.8, -5.9], "area_angstrom2": 52.2, "formula": "B73N77Nb42", "electron_barrier_eV": 2.63, "hole_barrier_eV": 3.15, "interface_energy_J_per_m2": 2.43, "rough_electron_barriers_at_the_semiconductors_upper_and_lower_faces_from_the_field_in_its_middle_eV": [1.8, 3.46], "k_mesh": [4, 4, 1], "largest_force_eV_per_angstrom": 0.335, "relaxation_settled": true, "thickest_mixed_layer_angstrom": 0.0, "contact_atoms": 42, "contact_atoms_over_3.6_angstrom_from_the_semiconductors": 28, "structure_from_the_learned_potential": {"lattice_angstrom": [[-5.11, 5.11, 0.0], [-2.555, -7.665, 0.0], [2.43, -0.562, 31.612]], "species": ["Nb", "Nb", "Nb", "Nb", "Nb", "Nb", "Nb", "Nb", "Nb", "Nb", "Nb", "Nb", "Nb", "Nb", "B", "N", "N", "N", "N", "N", "N", "B", "B", "B", "B", "B", "B", "B", "B", "N", "N", "N", "N", "N", "N", "N", "N", "B", "B", "B", "B", "B", "B", "B", "B", "N", "N", "N", "N", "N", "N", "N", "N", "B", "B", "B", "B", "B", "B", "B", "B", "N", "N", "N", "N", "N", "N", "N", "N", "B", "B", "B", "B", "B", "B", "B", "B", "N", "N", "N", "N", "N", "N", "N", "N", "B", "B", "B", "B", "B", "B", "B", "B", "N", "N", "N", "N", "N", "N", "N", "N", "B", "B", "B", "B", "B", "B", "B", "B", "N", "N", "N", "N", "N", "N", "N", "N", "B", "B", "B", "B", "B", "B", "B", "B", "N", "N", "N", "N", "N", "N", "N", "N", "B", "B", "B", "B", "B", "B", "B", "B", "N", "N", "N", "N", "N", "N", "N", "N", "B", "B", "B", "B", "B", "B", "B", "B", "N", "N", "N", "N", "N", "N", "N", "Nb", "Nb", "Nb", "Nb", "Nb", "Nb", "Nb", "Nb", "Nb", "Nb", "Nb", "Nb", "Nb", "Nb", "Nb", "Nb", "Nb", "Nb", "Nb", "Nb", "Nb", "Nb", "Nb", "Nb", "Nb", "Nb", "Nb", "Nb"], "cartesian_positions_angstrom": [[-3.991, 3.549, -12.201], [-3.994, 0.641, -12.192], [-6.589, -1.223, -12.178], [-1.472, -3.427, -12.175], [-1.469, -0.509, -12.169], [-4.006, -5.188, -12.1], [-4.011, -2.296, -12.095], [-2.848, -7.227, -9.844], [-5.254, 2.691, -9.822], [-5.306, -0.295, -9.817], [-2.772, 1.457, -9.645], [-5.307, -3.245, -9.62], [-2.786, -1.406, -9.621], [-2.702, -4.234, -9.578], [-6.417, -1.854, -8.229], [-3.804, 2.748, -8.19], [-3.808, 0.015, -8.172], [-3.758, -2.67, -8.149], [-1.317, -2.568, -8.153], [-3.82, -5.354, -8.126], [-6.413, -0.29, -7.983], [-5.093, 2.603, -7.297], [-2.548, 2.554, -7.282], [-2.536, -2.621, -7.254], [-5.012, -2.531, -7.239], [-5.108, -0.002, -7.197], [-2.595, -5.197, -7.168], [-7.52, -2.478, -7.114], [-2.81, -0.014, -7.117], [-5.112, 3.878, -6.372], [-5.111, 1.295, -6.347], [-2.538, -1.277, -6.334], [-5.087, -3.834, -6.336], [-2.578, 1.259, -6.323], [-2.555, -3.868, -6.304], [-5.042, -1.272, -6.277], [-2.582, -6.405, -6.213], [-1.274, -3.835, -5.421], [-1.269, -1.265, -5.418], [-6.354, -3.827, -5.424], [-3.828, -3.844, -5.407], [-3.858, 1.282, -5.402], [-3.812, -1.284, -5.373], [-1.303, 1.259, -5.364], [-6.352, -1.281, -5.368], [-1.269, -2.552, -4.528], [-3.838, 2.561, -4.523], [-6.371, -2.566, -4.512], [-3.82, -2.563, -4.504], [-6.38, 0.003, -4.507], [-3.835, 0.001, -4.503], [-3.846, -5.116, -4.5], [-1.287, -0.015, -4.497], [-2.556, -5.11, -3.603], [-2.546, -2.555, -3.605], [-2.559, -0.0, -3.598], [-5.101, -2.556, -3.599], [-5.108, 0.002, -3.6], [-5.109, 2.559, -3.61], [0.007, -0.002, -3.607], [-5.112, -5.109, -3.601], [-2.555, -3.832, -2.71], [-2.555, -1.278, -2.71], [-2.555, 1.278, -2.71], [-5.11, -1.278, -2.71], [-5.11, 1.278, -2.71], [-5.11, 3.832, -2.71], [-2.555, -6.387, -2.71], [-5.11, -3.832, -2.71], [-6.387, -1.278, -1.807], [-1.278, -3.832, -1.807], [-1.278, -1.278, -1.807], [-3.832, -3.832, -1.807], [-3.832, -1.278, -1.807], [-3.832, 1.278, -1.807], [-6.387, -3.832, -1.807], [-1.278, 1.278, -1.807], [-6.387, 0.0, -0.903], [-1.278, -2.555, -0.903], [-1.278, 0.0, -0.903], [-3.832, -2.555, -0.903], [-3.832, 0.0, -0.903], [-3.832, 2.555, -0.903], [-6.387, -2.555, -0.903], [-3.832, -5.11, -0.903], [-5.11, -2.555, 0.0], [-5.11, 0.0, 0.0], [-5.11, 2.555, 0.0], [-2.555, -5.11, 0.0], [-2.555, -2.555, 0.0], [-2.555, 0.0, 0.0], [-5.11, -5.11, 0.0], [0.0, 0.0, 0.0], [-5.11, -1.278, 0.903], [-5.11, 1.278, 0.903], [-5.11, 3.832, 0.903], [-2.555, -3.832, 0.903], [-2.555, -1.278, 0.903], [-2.555, 1.278, 0.903], [-5.11, -3.832, 0.903], [-2.555, -6.387, 0.903], [-3.832, -3.832, 1.807], [-3.832, -1.278, 1.807], [-3.832, 1.278, 1.807], [-6.387, -1.278, 1.807], [-1.278, -3.832, 1.807], [-1.278, -1.278, 1.807], [-1.278, 1.278, 1.807], [-6.387, -3.832, 1.807], [-3.832, -2.555, 2.71], [-3.832, 0.0, 2.71], [-3.832, 2.555, 2.71], [-6.387, 0.0, 2.71], [-1.278, -2.555, 2.71], [-1.278, 0.0, 2.71], [-3.832, -5.11, 2.71], [-6.387, -2.555, 2.71], [-2.556, -5.11, 3.595], [-2.555, -2.553, 3.598], [-2.552, -0.001, 3.605], [-5.11, -2.554, 3.596], [-5.109, 0.001, 3.594], [-5.109, 2.559, 3.596], [-0.001, 0.001, 3.597], [-2.552, 2.546, 3.599], [-5.103, -1.277, 4.508], [-2.556, -6.385, 4.51], [-5.118, 3.836, 4.516], [-5.11, 1.277, 4.508], [-2.555, -3.828, 4.514], [-5.111, -3.841, 4.512], [-2.549, 1.272, 4.53], [-2.554, -1.279, 4.526], [-6.385, -1.273, 5.354], [-3.842, 3.811, 5.367], [-1.272, -3.815, 5.369], [-3.832, -3.834, 5.389], [-3.833, 1.271, 5.392], [-3.831, -1.277, 5.404], [-1.28, -1.276, 5.409], [-3.824, -6.39, 5.413], [-6.382, -0.003, 6.304], [-6.389, -2.532, 6.297], [-3.842, 2.549, 6.309], [-1.275, -2.569, 6.325], [-3.841, 0.004, 6.324], [-3.836, -2.547, 6.343], [-1.265, -0.016, 6.346], [-3.821, -5.122, 6.347], [-5.129, -2.796, 7.08], [-2.536, -4.862, 7.114], [-5.107, -0.084, 7.126], [-5.109, 2.563, 7.134], [-2.542, -7.553, 7.145], [-2.588, 2.537, 7.299], [-2.535, -2.551, 7.32], [-2.56, -0.009, 7.329], [-5.23, -3.741, 8.122], [-2.62, 1.302, 8.185], [-2.519, -3.951, 8.201], [-2.564, -1.315, 8.209], [-5.154, -0.372, 8.473], [-2.508, -7.172, 8.476], [-5.117, 2.614, 8.519], [-4.154, -4.645, 9.726], [-4.162, -1.705, 9.748], [-4.164, 4.068, 9.755], [-4.185, 1.152, 9.766], [-1.618, 0.097, 9.784], [-6.759, -0.618, 9.786], [-1.622, -2.792, 9.809], [-2.885, 2.065, 12.191], [-2.896, -0.852, 12.196], [-5.439, -2.693, 12.195], [-2.89, -3.776, 12.206], [-2.876, -6.706, 12.213], [-5.452, 0.229, 12.222], [-5.431, 3.152, 12.231], [-1.595, -2.873, 14.631], [-4.152, -1.78, 14.612], [-4.15, -4.7, 14.605], [-1.594, 0.045, 14.612], [-6.705, -0.684, 14.623], [-4.146, 4.06, 14.608], [-4.152, 1.141, 14.614], [-2.859, -3.785, 17.05], [-5.416, -2.686, 17.04], [-2.864, 2.054, 17.023], [-2.859, -0.863, 17.036], [-2.858, -6.702, 17.044], [-5.414, 3.15, 17.055], [-5.422, 0.236, 17.059]]}, "structure_relaxed_in_r2scan": {"lattice_angstrom": [[-5.11, 5.11, 0.0], [-2.555, -7.665, 0.0], [2.491, -0.564, 31.365]], "species": ["Nb", "Nb", "Nb", "Nb", "Nb", "Nb", "Nb", "Nb", "Nb", "Nb", "Nb", "Nb", "Nb", "Nb", "B", "N", "N", "N", "N", "N", "N", "B", "B", "B", "B", "B", "B", "B", "B", "N", "N", "N", "N", "N", "N", "N", "N", "B", "B", "B", "B", "B", "B", "B", "B", "N", "N", "N", "N", "N", "N", "N", "N", "B", "B", "B", "B", "B", "B", "B", "B", "N", "N", "N", "N", "N", "N", "N", "N", "B", "B", "B", "B", "B", "B", "B", "B", "N", "N", "N", "N", "N", "N", "N", "N", "B", "B", "B", "B", "B", "B", "B", "B", "N", "N", "N", "N", "N", "N", "N", "N", "B", "B", "B", "B", "B", "B", "B", "B", "N", "N", "N", "N", "N", "N", "N", "N", "B", "B", "B", "B", "B", "B", "B", "B", "N", "N", "N", "N", "N", "N", "N", "N", "B", "B", "B", "B", "B", "B", "B", "B", "N", "N", "N", "N", "N", "N", "N", "N", "B", "B", "B", "B", "B", "B", "B", "B", "N", "N", "N", "N", "N", "N", "N", "Nb", "Nb", "Nb", "Nb", "Nb", "Nb", "Nb", "Nb", "Nb", "Nb", "Nb", "Nb", "Nb", "Nb", "Nb", "Nb", "Nb", "Nb", "Nb", "Nb", "Nb", "Nb", "Nb", "Nb", "Nb", "Nb", "Nb", "Nb"], "cartesian_positions_angstrom": [[-4.135, 3.608, -12.154], [-4.129, 0.676, -12.148], [-6.733, -1.143, -12.097], [-1.574, -3.348, -12.135], [-1.588, -0.44, -12.127], [-4.146, -5.138, -12.08], [-4.15, -2.234, -12.06], [-2.98, -7.186, -9.745], [-5.354, 2.711, -9.822], [-5.421, -0.258, -9.808], [-2.905, 1.446, -9.662], [-5.436, -3.212, -9.657], [-2.868, -1.393, -9.638], [-2.869, -4.253, -9.676], [-6.438, -1.837, -8.23], [-3.818, 2.732, -8.192], [-3.852, 0.007, -8.171], [-3.785, -2.688, -8.19], [-1.304, -2.54, -8.118], [-3.834, -5.349, -8.151], [-6.429, -0.286, -7.98], [-5.107, 2.615, -7.298], [-2.559, 2.548, -7.3], [-2.556, -2.621, -7.284], [-5.034, -2.536, -7.265], [-5.123, -0.008, -7.208], [-2.615, -5.201, -7.192], [-7.576, -2.485, -7.146], [-2.761, -0.013, -7.187], [-5.112, 3.874, -6.357], [-5.113, 1.293, -6.35], [-2.551, -1.277, -6.345], [-5.091, -3.827, -6.349], [-2.579, 1.259, -6.34], [-2.563, -3.87, -6.326], [-5.066, -1.28, -6.286], [-2.595, -6.404, -6.223], [-1.281, -3.834, -5.448], [-1.283, -1.264, -5.441], [-6.367, -3.828, -5.452], [-3.832, -3.836, -5.434], [-3.852, 1.288, -5.436], [-3.82, -1.28, -5.41], [-1.313, 1.265, -5.393], [-6.376, -1.283, -5.389], [-1.278, -2.552, -4.53], [-3.839, 2.563, -4.527], [-6.377, -2.568, -4.51], [-3.825, -2.556, -4.511], [-6.375, 0.002, -4.513], [-3.835, 0.007, -4.512], [-3.848, -5.111, -4.506], [-1.292, -0.006, -4.504], [-2.556, -5.109, -3.621], [-2.555, -2.555, -3.622], [-2.562, -0.001, -3.615], [-5.106, -2.558, -3.614], [-5.106, 0.003, -3.614], [-5.113, 2.558, -3.627], [-0.002, -0.004, -3.617], [-5.117, -5.107, -3.619], [-2.555, -3.832, -2.71], [-2.555, -1.278, -2.71], [-2.555, 1.278, -2.71], [-5.11, -1.278, -2.71], [-5.11, 1.278, -2.71], [-5.11, 3.832, -2.71], [-2.555, -6.387, -2.71], [-5.11, -3.832, -2.71], [-6.387, -1.278, -1.807], [-1.278, -3.832, -1.807], [-1.278, -1.278, -1.807], [-3.832, -3.832, -1.807], [-3.832, -1.278, -1.807], [-3.832, 1.278, -1.807], [-6.387, -3.832, -1.807], [-1.278, 1.278, -1.807], [-6.387, 0.0, -0.903], [-1.278, -2.555, -0.903], [-1.278, 0.0, -0.903], [-3.832, -2.555, -0.903], [-3.832, 0.0, -0.903], [-3.832, 2.555, -0.903], [-6.387, -2.555, -0.903], [-3.832, -5.11, -0.903], [-5.11, -2.555, 0.0], [-5.11, 0.0, 0.0], [-5.11, 2.555, 0.0], [-2.555, -5.11, 0.0], [-2.555, -2.555, 0.0], [-2.555, 0.0, 0.0], [-5.11, -5.11, 0.0], [0.0, 0.0, 0.0], [-5.11, -1.278, 0.903], [-5.11, 1.278, 0.903], [-5.11, 3.832, 0.903], [-2.555, -3.832, 0.903], [-2.555, -1.278, 0.903], [-2.555, 1.278, 0.903], [-5.11, -3.832, 0.903], [-2.555, -6.387, 0.903], [-3.832, -3.832, 1.807], [-3.832, -1.278, 1.807], [-3.832, 1.278, 1.807], [-6.387, -1.278, 1.807], [-1.278, -3.832, 1.807], [-1.278, -1.278, 1.807], [-1.278, 1.278, 1.807], [-6.387, -3.832, 1.807], [-3.832, -2.555, 2.71], [-3.832, 0.0, 2.71], [-3.832, 2.555, 2.71], [-6.387, 0.0, 2.71], [-1.278, -2.555, 2.71], [-1.278, 0.0, 2.71], [-3.832, -5.11, 2.71], [-6.387, -2.555, 2.71], [-2.557, -5.112, 3.609], [-2.556, -2.554, 3.61], [-2.553, -0.0, 3.614], [-5.107, -2.561, 3.606], [-5.107, -0.005, 3.607], [-5.11, 2.553, 3.608], [-0.003, 0.008, 3.612], [-2.552, 2.545, 3.611], [-5.104, -1.286, 4.51], [-2.554, -6.383, 4.525], [-5.115, 3.833, 4.512], [-5.112, 1.272, 4.511], [-2.56, -3.832, 4.515], [-5.115, -3.845, 4.514], [-2.553, 1.271, 4.527], [-2.553, -1.279, 4.52], [-6.38, -1.266, 5.386], [-3.843, 3.822, 5.395], [-1.278, -3.809, 5.395], [-3.834, -3.835, 5.413], [-3.829, 1.272, 5.42], [-3.823, -1.286, 5.426], [-1.284, -1.273, 5.429], [-3.834, -6.389, 5.439], [-6.384, 0.007, 6.305], [-6.392, -2.525, 6.308], [-3.843, 2.557, 6.312], [-1.284, -2.562, 6.33], [-3.838, -0.007, 6.325], [-3.84, -2.557, 6.348], [-1.274, -0.016, 6.351], [-3.823, -5.117, 6.348], [-5.128, -2.775, 7.098], [-2.536, -4.893, 7.144], [-5.104, -0.072, 7.135], [-5.111, 2.57, 7.139], [-2.55, -7.548, 7.16], [-2.593, 2.545, 7.322], [-2.542, -2.557, 7.351], [-2.572, -0.01, 7.356], [-5.226, -3.736, 8.118], [-2.621, 1.305, 8.182], [-2.516, -3.955, 8.209], [-2.56, -1.318, 8.222], [-5.151, -0.394, 8.464], [-2.506, -7.125, 8.47], [-5.116, 2.653, 8.509], [-4.148, -4.561, 9.77], [-4.148, -1.641, 9.803], [-4.163, 4.118, 9.752], [-4.184, 1.193, 9.757], [-1.603, 0.184, 9.806], [-6.748, -0.552, 9.793], [-1.608, -2.718, 9.817], [-2.906, 2.161, 12.172], [-2.912, -0.752, 12.2], [-5.471, -2.614, 12.182], [-2.911, -3.688, 12.2], [-2.904, -6.618, 12.193], [-5.469, 0.315, 12.209], [-5.473, 3.242, 12.213], [-1.654, -2.792, 14.549], [-4.198, -1.689, 14.535], [-4.201, -4.596, 14.548], [-1.644, 0.148, 14.534], [-6.754, -0.595, 14.543], [-4.198, 4.158, 14.534], [-4.199, 1.243, 14.526], [-2.92, -3.691, 16.909], [-5.478, -2.584, 16.899], [-2.92, 2.138, 16.87], [-2.93, -0.783, 16.886], [-2.916, -6.609, 16.895], [-5.476, 3.24, 16.896], [-5.471, 0.338, 16.887]]}}, {"contact_face": "(110)", "contact_strains_percent": [4.9, -5.9], "area_angstrom2": 45.7, "formula": "B72N73Nb36", "electron_barrier_eV": 3.12, "hole_barrier_eV": 2.66, "interface_energy_J_per_m2": 3.04, "rough_electron_barriers_at_the_semiconductors_upper_and_lower_faces_from_the_field_in_its_middle_eV": [3.2, 3.05], "k_mesh": [6, 4, 1], "largest_force_eV_per_angstrom": 0.326, "relaxation_settled": true, "thickest_mixed_layer_angstrom": 0.0, "contact_atoms": 36, "contact_atoms_over_3.6_angstrom_from_the_semiconductors": 24, "structure_from_the_learned_potential": {"lattice_angstrom": [[2.555, 5.11, 0.0], [-7.665, 2.555, 0.0], [1.079, -0.541, 33.201]], "species": ["Nb", "Nb", "Nb", "Nb", "Nb", "Nb", "Nb", "Nb", "Nb", "Nb", "Nb", "Nb", "B", "N", "N", "N", "N", "N", "B", "B", "B", "B", "B", "B", "B", "N", "N", "N", "N", "N", "N", "N", "B", "B", "B", "B", "B", "B", "B", "N", "N", "N", "N", "N", "N", "N", "B", "B", "B", "B", "B", "B", "B", "N", "N", "N", "N", "N", "N", "N", "B", "B", "B", "B", "B", "B", "B", "N", "N", "N", "N", "N", "N", "N", "B", "B", "B", "B", "B", "B", "B", "N", "N", "N", "N", "N", "N", "N", "B", "B", "B", "B", "B", "B", "B", "N", "N", "N", "N", "N", "N", "N", "B", "B", "B", "B", "B", "B", "B", "N", "N", "N", "N", "N", "N", "N", "B", "B", "B", "B", "B", "B", "B", "N", "N", "N", "N", "N", "N", "N", "B", "B", "B", "B", "B", "B", "B", "N", "N", "N", "N", "N", "N", "N", "B", "B", "B", "B", "B", "B", "B", "N", "N", "N", "N", "N", "B", "Nb", "Nb", "Nb", "Nb", "Nb", "Nb", "Nb", "Nb", "Nb", "Nb", "Nb", "Nb", "Nb", "Nb", "Nb", "Nb", "Nb", "Nb", "Nb", "Nb", "Nb", "Nb", "Nb", "Nb"], "cartesian_positions_angstrom": [[0.163, 2.641, -13.957], [0.14, 5.598, -13.922], [-4.91, 7.327, -13.857], [-2.399, 3.512, -13.856], [-2.396, 6.44, -13.836], [-4.959, 4.283, -13.824], [-1.11, 1.611, -11.646], [1.502, 3.679, -11.636], [-3.639, 5.349, -11.435], [-3.607, 2.526, -11.404], [-1.063, 4.651, -11.34], [-6.263, 3.119, -11.259], [-0.007, 3.115, -10.061], [-2.559, 1.162, -9.976], [-2.513, 6.561, -9.963], [-4.963, 6.458, -9.959], [-2.729, 3.869, -9.955], [-0.015, 1.58, -9.793], [1.404, 3.788, -9.098], [-3.82, 1.291, -9.076], [-1.389, 3.796, -9.053], [-3.772, 6.46, -9.049], [-1.341, 1.256, -9.022], [-6.512, 3.859, -8.913], [-3.662, 3.877, -8.874], [1.272, 5.086, -8.164], [-1.293, 5.109, -8.147], [-3.84, 2.585, -8.106], [-3.823, 5.143, -8.101], [-6.311, 5.115, -8.106], [-1.338, 2.545, -8.09], [-6.378, 2.582, -8.088], [-0.011, 5.091, -7.244], [-5.125, 7.661, -7.21], [-0.002, 2.57, -7.211], [-2.527, 5.121, -7.19], [-5.106, 2.573, -7.188], [-2.559, 2.558, -7.167], [-5.09, 5.124, -7.178], [-0.004, 1.28, -6.328], [-2.565, 1.269, -6.32], [0.001, 3.836, -6.32], [-2.548, 6.398, -6.307], [-5.11, 6.402, -6.301], [-2.552, 3.841, -6.292], [-5.102, 3.838, -6.298], [-1.281, 1.28, -5.416], [1.278, 3.841, -5.404], [-6.387, 3.841, -5.404], [-3.83, 6.395, -5.403], [-1.274, 3.835, -5.4], [-1.273, 6.388, -5.4], [-3.828, 3.845, -5.395], [1.281, 5.118, -4.511], [-1.277, 2.554, -4.512], [1.275, 2.564, -4.51], [-6.38, 2.559, -4.513], [-3.825, 2.563, -4.506], [-1.271, 5.113, -4.506], [-3.829, 5.12, -4.502], [2.563, 5.11, -3.607], [-0.0, 2.553, -3.605], [-5.105, 2.555, -3.604], [-5.108, 5.114, -3.603], [0.005, 5.109, -3.604], [-2.549, 2.554, -3.604], [-2.549, 5.11, -3.603], [0.0, 1.278, -2.71], [0.0, 3.832, -2.71], [-5.11, 3.832, -2.71], [-5.11, 6.387, -2.71], [-2.555, 1.278, -2.71], [-2.555, 3.832, -2.71], [-2.555, 6.387, -2.71], [-3.832, 6.387, -1.807], [-6.387, 3.832, -1.807], [-1.278, 6.387, -1.807], [-3.832, 3.832, -1.807], [1.278, 3.832, -1.807], [-1.278, 1.278, -1.807], [-1.278, 3.832, -1.807], [-6.387, 2.555, -0.903], [-6.387, 5.11, -0.903], [-3.832, 2.555, -0.903], [-3.832, 5.11, -0.903], [1.278, 5.11, -0.903], [-1.278, 2.555, -0.903], [-1.278, 5.11, -0.903], [-2.555, 5.11, 0.0], [-5.11, 2.555, 0.0], [0.0, 5.11, 0.0], [-2.555, 2.555, 0.0], [-5.11, 5.11, 0.0], [0.0, 0.0, 0.0], [0.0, 2.555, 0.0], [-2.555, 6.387, 0.903], [-5.11, 3.832, 0.903], [-2.555, 1.278, 0.903], [-2.555, 3.832, 0.903], [-5.11, 6.387, 0.903], [0.0, 1.278, 0.903], [0.0, 3.832, 0.903], [-1.278, 3.832, 1.807], [-1.278, 6.387, 1.807], [1.278, 3.832, 1.807], [-1.278, 1.278, 1.807], [-3.832, 3.832, 1.807], [-3.832, 6.387, 1.807], [-6.387, 3.832, 1.807], [-1.278, 5.11, 2.71], [-3.832, 2.555, 2.71], [1.278, 5.11, 2.71], [-1.278, 2.555, 2.71], [-3.832, 5.11, 2.71], [-6.387, 2.555, 2.71], [-6.387, 5.11, 2.71], [-0.004, 2.558, 3.597], [-0.006, 5.12, 3.609], [-5.104, 5.103, 3.609], [0.002, 0.004, 3.599], [-2.558, 2.571, 3.614], [-2.552, 5.112, 3.617], [-5.104, 2.556, 3.614], [-0.003, 1.28, 4.489], [-5.11, 6.384, 4.503], [-2.56, 1.298, 4.514], [-0.009, 3.842, 4.504], [-5.113, 3.819, 4.521], [-2.558, 3.846, 4.54], [-2.554, 6.388, 4.533], [1.269, 3.83, 5.347], [-6.407, 3.803, 5.38], [-1.27, 1.311, 5.377], [-3.835, 6.352, 5.415], [-1.271, 3.882, 5.431], [-3.824, 1.295, 5.456], [-3.84, 3.829, 5.453], [-6.398, 5.077, 6.244], [1.282, 5.161, 6.274], [-1.256, 2.571, 6.321], [-6.436, 2.54, 6.341], [-3.858, 5.106, 6.341], [-1.245, 5.14, 6.361], [-3.836, 2.563, 6.358], [-5.171, 7.42, 7.048], [0.03, 2.708, 7.073], [-5.156, 5.037, 7.23], [0.063, 5.195, 7.259], [-2.533, 2.589, 7.3], [-5.138, 2.551, 7.311], [-2.548, 5.12, 7.297], [-5.434, 6.393, 8.085], [-5.227, 3.841, 8.136], [-2.626, 6.391, 8.137], [-2.494, 3.856, 8.152], [-2.41, 1.328, 8.205], [0.53, 3.73, 8.253], [-1.276, 2.855, 9.672], [-3.938, 6.684, 9.782], [-1.3, 5.975, 9.777], [-6.441, 4.54, 9.803], [-3.855, 3.789, 9.803], [1.217, 5.089, 9.826], [-0.06, 3.992, 12.149], [-2.599, 1.891, 12.152], [-5.172, 5.675, 12.187], [-2.6, 4.848, 12.178], [-5.16, 2.691, 12.183], [-0.049, 0.996, 12.201], [1.222, 5.056, 14.55], [-6.434, 4.626, 14.564], [-1.329, 5.907, 14.561], [-1.328, 2.93, 14.548], [-3.876, 6.755, 14.57], [-3.874, 3.776, 14.557], [-0.051, 4.009, 16.94], [-0.049, 1.014, 16.932], [-2.599, 4.841, 16.969], [-2.603, 1.874, 16.952], [-5.143, 5.683, 16.942], [-5.141, 2.7, 16.966]]}, "structure_relaxed_in_r2scan": {"lattice_angstrom": [[2.555, 5.11, 0.0], [-7.665, 2.555, 0.0], [1.237, -0.313, 33.083]], "species": ["Nb", "Nb", "Nb", "Nb", "Nb", "Nb", "Nb", "Nb", "Nb", "Nb", "Nb", "Nb", "B", "N", "N", "N", "N", "N", "B", "B", "B", "B", "B", "B", "B", "N", "N", "N", "N", "N", "N", "N", "B", "B", "B", "B", "B", "B", "B", "N", "N", "N", "N", "N", "N", "N", "B", "B", "B", "B", "B", "B", "B", "N", "N", "N", "N", "N", "N", "N", "B", "B", "B", "B", "B", "B", "B", "N", "N", "N", "N", "N", "N", "N", "B", "B", "B", "B", "B", "B", "B", "N", "N", "N", "N", "N", "N", "N", "B", "B", "B", "B", "B", "B", "B", "N", "N", "N", "N", "N", "N", "N", "B", "B", "B", "B", "B", "B", "B", "N", "N", "N", "N", "N", "N", "N", "B", "B", "B", "B", "B", "B", "B", "N", "N", "N", "N", "N", "N", "N", "B", "B", "B", "B", "B", "B", "B", "N", "N", "N", "N", "N", "N", "N", "B", "B", "B", "B", "B", "B", "B", "N", "N", "N", "N", "N", "B", "Nb", "Nb", "Nb", "Nb", "Nb", "Nb", "Nb", "Nb", "Nb", "Nb", "Nb", "Nb", "Nb", "Nb", "Nb", "Nb", "Nb", "Nb", "Nb", "Nb", "Nb", "Nb", "Nb", "Nb"], "cartesian_positions_angstrom": [[0.182, 2.62, -13.94], [0.182, 5.612, -13.909], [-4.896, 7.278, -13.831], [-2.378, 3.505, -13.853], [-2.369, 6.422, -13.834], [-4.959, 4.262, -13.81], [-1.092, 1.592, -11.652], [1.524, 3.677, -11.615], [-3.592, 5.312, -11.428], [-3.564, 2.5, -11.432], [-1.016, 4.58, -11.391], [-6.19, 3.091, -11.246], [0.011, 3.086, -10.068], [-2.552, 1.154, -9.99], [-2.525, 6.572, -9.976], [-4.965, 6.461, -9.949], [-2.71, 3.869, -9.962], [0.018, 1.552, -9.803], [1.416, 3.771, -9.102], [-3.824, 1.284, -9.106], [-1.381, 3.78, -9.082], [-3.761, 6.47, -9.058], [-1.33, 1.237, -9.039], [-6.46, 3.855, -8.919], [-3.708, 3.861, -8.918], [1.282, 5.072, -8.171], [-1.297, 5.097, -8.172], [-3.838, 2.566, -8.12], [-3.822, 5.132, -8.121], [-6.312, 5.108, -8.102], [-1.332, 2.537, -8.121], [-6.386, 2.583, -8.092], [-0.01, 5.089, -7.277], [-5.121, 7.658, -7.223], [-0.008, 2.557, -7.234], [-2.536, 5.117, -7.227], [-5.107, 2.56, -7.21], [-2.562, 2.551, -7.201], [-5.08, 5.119, -7.197], [-0.002, 1.278, -6.332], [-2.561, 1.262, -6.331], [-0.008, 3.829, -6.346], [-2.541, 6.386, -6.315], [-5.107, 6.394, -6.311], [-2.544, 3.84, -6.315], [-5.096, 3.832, -6.309], [-1.278, 1.268, -5.427], [1.271, 3.83, -5.43], [-6.382, 3.836, -5.42], [-3.827, 6.386, -5.416], [-1.272, 3.828, -5.414], [-1.27, 6.377, -5.413], [-3.823, 3.831, -5.416], [1.275, 5.102, -4.522], [-1.284, 2.544, -4.514], [1.273, 2.558, -4.522], [-6.388, 2.556, -4.519], [-3.834, 2.553, -4.516], [-1.278, 5.104, -4.507], [-3.837, 5.105, -4.51], [2.553, 5.11, -3.615], [-0.0, 2.554, -3.616], [-5.11, 2.555, -3.612], [-5.117, 5.111, -3.611], [0.003, 5.109, -3.612], [-2.562, 2.554, -3.612], [-2.559, 5.11, -3.61], [0.0, 1.278, -2.71], [0.0, 3.832, -2.71], [-5.11, 3.832, -2.71], [-5.11, 6.387, -2.71], [-2.555, 1.278, -2.71], [-2.555, 3.832, -2.71], [-2.555, 6.387, -2.71], [-3.832, 6.387, -1.807], [-6.387, 3.832, -1.807], [-1.278, 6.387, -1.807], [-3.832, 3.832, -1.807], [1.278, 3.832, -1.807], [-1.278, 1.278, -1.807], [-1.278, 3.832, -1.807], [-6.387, 2.555, -0.903], [-6.387, 5.11, -0.903], [-3.832, 2.555, -0.903], [-3.832, 5.11, -0.903], [1.278, 5.11, -0.903], [-1.278, 2.555, -0.903], [-1.278, 5.11, -0.903], [-2.555, 5.11, 0.0], [-5.11, 2.555, 0.0], [0.0, 5.11, 0.0], [-2.555, 2.555, 0.0], [-5.11, 5.11, 0.0], [0.0, 0.0, 0.0], [0.0, 2.555, 0.0], [-2.555, 6.387, 0.903], [-5.11, 3.832, 0.903], [-2.555, 1.278, 0.903], [-2.555, 3.832, 0.903], [-5.11, 6.387, 0.903], [0.0, 1.278, 0.903], [0.0, 3.832, 0.903], [-1.278, 3.832, 1.807], [-1.278, 6.387, 1.807], [1.278, 3.832, 1.807], [-1.278, 1.278, 1.807], [-3.832, 3.832, 1.807], [-3.832, 6.387, 1.807], [-6.387, 3.832, 1.807], [-1.278, 5.11, 2.71], [-3.832, 2.555, 2.71], [1.278, 5.11, 2.71], [-1.278, 2.555, 2.71], [-3.832, 5.11, 2.71], [-6.387, 2.555, 2.71], [-6.387, 5.11, 2.71], [-0.004, 2.552, 3.605], [-0.003, 5.119, 3.612], [-5.106, 5.094, 3.613], [0.0, -0.001, 3.601], [-2.558, 2.554, 3.625], [-2.555, 5.105, 3.627], [-5.105, 2.541, 3.625], [-0.001, 1.272, 4.497], [-5.108, 6.378, 4.501], [-2.552, 1.286, 4.522], [-0.006, 3.844, 4.506], [-5.112, 3.808, 4.522], [-2.549, 3.834, 4.535], [-2.556, 6.376, 4.538], [1.276, 3.811, 5.358], [-6.405, 3.796, 5.394], [-1.267, 1.3, 5.401], [-3.835, 6.35, 5.428], [-1.274, 3.862, 5.443], [-3.824, 1.283, 5.466], [-3.833, 3.814, 5.464], [-6.39, 5.062, 6.25], [1.283, 5.143, 6.279], [-1.247, 2.561, 6.337], [-6.429, 2.532, 6.344], [-3.853, 5.099, 6.348], [-1.255, 5.125, 6.367], [-3.826, 2.547, 6.372], [-5.166, 7.421, 7.062], [0.042, 2.723, 7.073], [-5.158, 5.035, 7.239], [0.058, 5.167, 7.267], [-2.52, 2.577, 7.316], [-5.136, 2.538, 7.312], [-2.555, 5.117, 7.311], [-5.441, 6.385, 8.083], [-5.231, 3.827, 8.132], [-2.623, 6.39, 8.144], [-2.478, 3.851, 8.162], [-2.422, 1.307, 8.209], [0.523, 3.721, 8.251], [-1.301, 2.829, 9.698], [-3.951, 6.67, 9.783], [-1.318, 5.924, 9.754], [-6.479, 4.486, 9.816], [-3.88, 3.764, 9.78], [1.201, 5.05, 9.851], [-0.06, 3.97, 12.152], [-2.624, 1.852, 12.156], [-5.193, 5.632, 12.173], [-2.614, 4.825, 12.166], [-5.172, 2.654, 12.166], [-0.068, 0.965, 12.199], [1.264, 5.101, 14.522], [-6.421, 4.646, 14.54], [-1.295, 5.948, 14.528], [-1.3, 2.985, 14.499], [-3.848, 6.766, 14.519], [-3.842, 3.791, 14.532], [0.054, 4.176, 16.844], [0.067, 1.159, 16.859], [-2.494, 4.985, 16.89], [-2.484, 2.028, 16.889], [-5.041, 5.808, 16.848], [-5.025, 2.834, 16.871]]}}, {"contact_face": "(100)", "contact_strains_percent": [-2.1, -2.1], "area_angstrom2": 52.2, "formula": "B78N78Nb40", "electron_barrier_eV": 3.3, "hole_barrier_eV": 2.49, "interface_energy_J_per_m2": 3.52, "rough_electron_barriers_at_the_semiconductors_upper_and_lower_faces_from_the_field_in_its_middle_eV": [2.85, 3.75], "k_mesh": [4, 4, 1], "largest_force_eV_per_angstrom": 0.259, "relaxation_settled": true, "thickest_mixed_layer_angstrom": 0.0, "contact_atoms": 40, "contact_atoms_over_3.6_angstrom_from_the_semiconductors": 23, "structure_from_the_learned_potential": {"lattice_angstrom": [[5.11, 5.11, 0.0], [-5.11, 5.11, 0.0], [-3.356, 0.793, 31.752]], "species": ["Nb", "Nb", "Nb", "Nb", "Nb", "Nb", "Nb", "Nb", "Nb", "Nb", "B", "B", "B", "B", "N", "N", "N", "N", "N", "N", "N", "N", "B", "B", "B", "B", "B", "B", "B", "B", "N", "N", "N", "N", "N", "N", "N", "N", "B", "B", "B", "B", "B", "B", "B", "B", "N", "N", "N", "N", "N", "N", "N", "N", "B", "B", "B", "B", "B", "B", "B", "B", "N", "N", "N", "N", "N", "N", "N", "N", "B", "B", "B", "B", "B", "B", "B", "B", "N", "N", "N", "N", "N", "N", "N", "N", "B", "B", "B", "B", "B", "B", "B", "B", "N", "N", "N", "N", "N", "N", "N", "N", "B", "B", "B", "B", "B", "B", "B", "B", "N", "N", "N", "N", "N", "N", "N", "N", "B", "B", "B", "B", "B", "B", "B", "B", "N", "N", "N", "N", "N", "N", "N", "N", "B", "B", "B", "B", "B", "B", "B", "B", "N", "N", "N", "N", "N", "N", "N", "N", "B", "B", "B", "B", "B", "B", "B", "B", "N", "N", "N", "N", "N", "N", "B", "B", "Nb", "Nb", "Nb", "Nb", "Nb", "Nb", "Nb", "Nb", "Nb", "Nb", "Nb", "Nb", "Nb", "Nb", "Nb", "Nb", "Nb", "Nb", "Nb", "Nb", "Nb", "Nb", "Nb", "Nb", "Nb", "Nb", "Nb", "Nb", "Nb", "Nb"], "cartesian_positions_angstrom": [[-2.546, 2.549, -11.776], [-1.517, 5.532, -11.746], [1.534, 4.677, -11.742], [0.544, 1.46, -11.575], [-0.526, 8.752, -11.575], [-2.55, 7.661, -10.037], [3.585, 5.981, -9.841], [-3.571, 4.236, -9.841], [0.451, 6.642, -9.708], [-0.432, 3.572, -9.706], [-1.576, 5.496, -9.49], [1.59, 4.718, -9.488], [1.094, 1.225, -8.906], [-1.093, 8.992, -8.902], [1.285, 7.77, -8.189], [-1.281, 2.457, -8.184], [1.251, 2.491, -8.167], [-1.251, 7.731, -8.164], [1.285, 5.133, -8.129], [-1.283, 5.089, -8.124], [-3.857, 5.175, -8.017], [3.861, 5.038, -8.013], [2.554, 7.668, -7.332], [0.049, 7.689, -7.258], [0.004, 5.11, -7.252], [-0.043, 2.525, -7.248], [2.558, 2.556, -7.237], [-2.557, 5.103, -7.2], [2.556, 5.113, -7.203], [-5.106, 5.108, -7.146], [0.011, 6.395, -6.347], [-0.009, 3.828, -6.34], [-2.551, 3.822, -6.325], [2.55, 6.395, -6.332], [-2.531, 6.396, -6.32], [2.534, 3.824, -6.314], [0.004, 8.928, -6.29], [-0.003, 1.28, -6.281], [1.281, 6.394, -5.429], [-1.282, 3.83, -5.423], [-1.261, 6.392, -5.424], [1.266, 3.827, -5.414], [1.286, 8.93, -5.406], [3.823, 6.399, -5.408], [-1.28, 8.943, -5.407], [1.289, 1.289, -5.411], [1.273, 5.116, -4.524], [-1.27, 5.113, -4.523], [-3.825, 5.116, -4.518], [-1.282, 2.558, -4.506], [3.825, 5.113, -4.517], [1.287, 7.658, -4.509], [-1.273, 7.668, -4.515], [1.268, 2.552, -4.513], [5.107, 5.113, -3.613], [0.0, 2.554, -3.602], [-2.555, 2.56, -3.602], [-2.547, 5.107, -3.614], [2.55, 2.557, -3.613], [2.553, 5.107, -3.616], [0.002, 5.113, -3.614], [0.008, 7.661, -3.607], [0.0, 1.278, -2.71], [0.0, 3.832, -2.71], [-2.555, 3.832, -2.71], [-2.555, 6.387, -2.71], [2.555, 3.832, -2.71], [2.555, 6.387, -2.71], [0.0, 6.387, -2.71], [0.0, 8.942, -2.71], [-3.832, 3.832, -1.807], [1.278, 1.278, -1.807], [3.832, 6.387, -1.807], [-1.278, 3.832, -1.807], [-1.278, 6.387, -1.807], [3.832, 3.832, -1.807], [1.278, 3.832, -1.807], [1.278, 6.387, -1.807], [-3.832, 5.11, -0.903], [1.278, 2.555, -0.903], [-1.278, 2.555, -0.903], [-1.278, 5.11, -0.903], [-1.278, 7.665, -0.903], [3.832, 5.11, -0.903], [1.278, 5.11, -0.903], [1.278, 7.665, -0.903], [-2.555, 2.555, 0.0], [-2.555, 5.11, 0.0], [5.11, 5.11, 0.0], [0.0, 2.555, 0.0], [0.0, 5.11, 0.0], [0.0, 7.665, 0.0], [2.555, 2.555, 0.0], [2.555, 5.11, 0.0], [-2.555, 3.832, 0.903], [-2.555, 6.387, 0.903], [0.0, 1.278, 0.903], [0.0, 3.832, 0.903], [0.0, 6.387, 0.903], [0.0, 8.942, 0.903], [2.555, 3.832, 0.903], [2.555, 6.387, 0.903], [3.832, 6.387, 1.807], [-1.278, 3.832, 1.807], [-3.832, 3.832, 1.807], [1.278, 1.278, 1.807], [1.278, 3.832, 1.807], [1.278, 6.387, 1.807], [-1.278, 6.387, 1.807], [3.832, 3.832, 1.807], [-1.278, 2.555, 2.71], [-1.278, 5.11, 2.71], [-3.832, 5.11, 2.71], [1.278, 2.555, 2.71], [1.278, 5.11, 2.71], [1.278, 7.665, 2.71], [-1.278, 7.665, 2.71], [3.832, 5.11, 2.71], [5.107, 5.116, 3.6], [-0.002, 2.552, 3.6], [2.562, 7.656, 3.596], [-2.555, 5.119, 3.599], [2.563, 2.563, 3.602], [2.561, 5.103, 3.608], [-0.001, 5.105, 3.598], [-0.01, 7.67, 3.598], [-2.549, 6.408, 4.504], [-0.004, 6.384, 4.502], [-0.007, 8.945, 4.505], [-2.55, 3.829, 4.504], [-0.004, 1.286, 4.502], [0.003, 3.828, 4.508], [2.561, 6.374, 4.511], [2.557, 3.83, 4.535], [-3.837, 3.851, 5.371], [1.284, 1.305, 5.381], [1.284, 6.371, 5.375], [-1.284, 6.404, 5.384], [-1.268, 3.811, 5.391], [3.832, 6.371, 5.407], [-1.272, 8.948, 5.432], [1.273, 3.811, 5.423], [-3.826, 5.144, 6.238], [1.28, 7.648, 6.268], [-1.291, 5.127, 6.294], [-1.274, 2.544, 6.334], [1.266, 5.112, 6.35], [3.862, 5.103, 6.353], [-1.263, 7.645, 6.352], [1.27, 2.564, 6.356], [-0.03, 5.025, 7.067], [0.032, 7.678, 7.073], [0.068, 0.258, 7.16], [-0.004, 2.235, 7.197], [-2.601, 5.164, 7.188], [2.544, 7.643, 7.211], [2.627, 5.092, 7.361], [2.54, 2.56, 7.371], [-2.791, 3.884, 8.052], [2.599, 6.394, 8.114], [-2.684, 6.359, 8.142], [2.622, 3.826, 8.228], [-0.152, 4.706, 8.439], [0.182, 7.823, 8.462], [0.842, 9.213, 8.499], [-0.341, 3.312, 8.896], [0.289, 1.229, 9.29], [-1.83, 5.235, 9.724], [2.156, 7.478, 9.747], [1.396, 4.456, 9.858], [-1.005, 8.479, 9.944], [-0.771, 3.231, 11.445], [-3.936, 4.385, 11.513], [2.199, 2.251, 11.597], [3.322, 5.451, 11.626], [0.175, 6.392, 11.638], [0.226, 1.271, 13.253], [-0.82, 8.431, 13.26], [-1.834, 5.32, 13.2], [2.248, 7.41, 13.213], [1.221, 4.328, 13.229], [-0.809, 3.312, 14.958], [3.278, 5.358, 14.982], [2.26, 2.291, 14.968], [-3.854, 4.331, 14.958], [0.218, 6.371, 14.969], [-1.815, 5.361, 16.674], [2.277, 7.405, 16.676], [1.239, 4.352, 16.68], [0.229, 1.282, 16.673], [-0.794, 8.431, 16.662], [2.237, 2.337, 18.357], [-3.821, 4.334, 18.357], [0.253, 6.435, 18.428], [-0.79, 3.334, 18.43], [3.274, 5.345, 18.428]]}, "structure_relaxed_in_r2scan": {"lattice_angstrom": [[5.11, 5.11, 0.0], [-5.11, 5.11, 0.0], [-3.393, 0.785, 31.644]], "species": ["Nb", "Nb", "Nb", "Nb", "Nb", "Nb", "Nb", "Nb", "Nb", "Nb", "B", "B", "B", "B", "N", "N", "N", "N", "N", "N", "N", "N", "B", "B", "B", "B", "B", "B", "B", "B", "N", "N", "N", "N", "N", "N", "N", "N", "B", "B", "B", "B", "B", "B", "B", "B", "N", "N", "N", "N", "N", "N", "N", "N", "B", "B", "B", "B", "B", "B", "B", "B", "N", "N", "N", "N", "N", "N", "N", "N", "B", "B", "B", "B", "B", "B", "B", "B", "N", "N", "N", "N", "N", "N", "N", "N", "B", "B", "B", "B", "B", "B", "B", "B", "N", "N", "N", "N", "N", "N", "N", "N", "B", "B", "B", "B", "B", "B", "B", "B", "N", "N", "N", "N", "N", "N", "N", "N", "B", "B", "B", "B", "B", "B", "B", "B", "N", "N", "N", "N", "N", "N", "N", "N", "B", "B", "B", "B", "B", "B", "B", "B", "N", "N", "N", "N", "N", "N", "N", "N", "B", "B", "B", "B", "B", "B", "B", "B", "N", "N", "N", "N", "N", "N", "B", "B", "Nb", "Nb", "Nb", "Nb", "Nb", "Nb", "Nb", "Nb", "Nb", "Nb", "Nb", "Nb", "Nb", "Nb", "Nb", "Nb", "Nb", "Nb", "Nb", "Nb", "Nb", "Nb", "Nb", "Nb", "Nb", "Nb", "Nb", "Nb", "Nb", "Nb"], "cartesian_positions_angstrom": [[-2.551, 2.556, -11.714], [-1.522, 5.569, -11.705], [1.537, 4.647, -11.699], [0.528, 1.501, -11.599], [-0.519, 8.729, -11.602], [-2.556, 7.666, -10.046], [3.622, 5.985, -9.823], [-3.629, 4.26, -9.834], [0.5, 6.657, -9.726], [-0.508, 3.583, -9.725], [-1.586, 5.57, -9.453], [1.584, 4.664, -9.452], [1.158, 1.242, -8.87], [-1.154, 8.99, -8.876], [1.274, 7.766, -8.185], [-1.274, 2.465, -8.186], [1.267, 2.503, -8.147], [-1.267, 7.73, -8.15], [1.296, 5.141, -8.132], [-1.297, 5.088, -8.131], [-3.859, 5.181, -8.003], [3.859, 5.048, -8.003], [2.555, 7.67, -7.328], [0.037, 7.691, -7.254], [-0.0, 5.117, -7.263], [-0.038, 2.536, -7.254], [2.555, 2.559, -7.226], [-2.551, 5.109, -7.193], [2.551, 5.129, -7.193], [-5.109, 5.118, -7.138], [0.01, 6.4, -6.341], [-0.01, 3.83, -6.346], [-2.551, 3.831, -6.332], [2.549, 6.404, -6.324], [-2.537, 6.402, -6.308], [2.533, 3.831, -6.318], [0.003, 8.939, -6.288], [-0.002, 1.293, -6.282], [1.279, 6.394, -5.426], [-1.282, 3.834, -5.434], [-1.265, 6.397, -5.422], [1.265, 3.829, -5.428], [1.286, 8.933, -5.416], [3.825, 6.404, -5.412], [-1.283, 8.937, -5.413], [1.281, 1.288, -5.401], [1.277, 5.108, -4.52], [-1.273, 5.113, -4.52], [-3.827, 5.109, -4.511], [-1.279, 2.566, -4.511], [3.825, 5.11, -4.516], [1.279, 7.668, -4.51], [-1.275, 7.67, -4.509], [1.276, 2.564, -4.508], [5.108, 5.11, -3.615], [-0.001, 2.556, -3.612], [-2.555, 2.555, -3.613], [-2.552, 5.11, -3.616], [2.556, 2.555, -3.611], [2.555, 5.11, -3.615], [0.002, 5.11, -3.62], [0.002, 7.664, -3.611], [0.0, 1.278, -2.71], [0.0, 3.832, -2.71], [-2.555, 3.832, -2.71], [-2.555, 6.387, -2.71], [2.555, 3.832, -2.71], [2.555, 6.387, -2.71], [0.0, 6.387, -2.71], [0.0, 8.942, -2.71], [-3.832, 3.832, -1.807], [1.278, 1.278, -1.807], [3.832, 6.387, -1.807], [-1.278, 3.832, -1.807], [-1.278, 6.387, -1.807], [3.832, 3.832, -1.807], [1.278, 3.832, -1.807], [1.278, 6.387, -1.807], [-3.832, 5.11, -0.903], [1.278, 2.555, -0.903], [-1.278, 2.555, -0.903], [-1.278, 5.11, -0.903], [-1.278, 7.665, -0.903], [3.832, 5.11, -0.903], [1.278, 5.11, -0.903], [1.278, 7.665, -0.903], [-2.555, 2.555, 0.0], [-2.555, 5.11, 0.0], [5.11, 5.11, 0.0], [0.0, 2.555, 0.0], [0.0, 5.11, 0.0], [0.0, 7.665, 0.0], [2.555, 2.555, 0.0], [2.555, 5.11, 0.0], [-2.555, 3.832, 0.903], [-2.555, 6.387, 0.903], [0.0, 1.278, 0.903], [0.0, 3.832, 0.903], [0.0, 6.387, 0.903], [0.0, 8.942, 0.903], [2.555, 3.832, 0.903], [2.555, 6.387, 0.903], [3.832, 6.387, 1.807], [-1.278, 3.832, 1.807], [-3.832, 3.832, 1.807], [1.278, 1.278, 1.807], [1.278, 3.832, 1.807], [1.278, 6.387, 1.807], [-1.278, 6.387, 1.807], [3.832, 3.832, 1.807], [-1.278, 2.555, 2.71], [-1.278, 5.11, 2.71], [-3.832, 5.11, 2.71], [1.278, 2.555, 2.71], [1.278, 5.11, 2.71], [1.278, 7.665, 2.71], [-1.278, 7.665, 2.71], [3.832, 5.11, 2.71], [5.107, 5.112, 3.61], [-0.002, 2.557, 3.61], [2.556, 7.662, 3.605], [-2.552, 5.115, 3.606], [2.558, 2.561, 3.612], [2.555, 5.106, 3.616], [-0.001, 5.111, 3.609], [-0.002, 7.666, 3.606], [-2.556, 6.404, 4.508], [-0.003, 6.385, 4.511], [-0.006, 8.94, 4.511], [-2.554, 3.829, 4.507], [-0.007, 1.288, 4.509], [-0.002, 3.833, 4.519], [2.556, 6.378, 4.515], [2.552, 3.832, 4.536], [-3.834, 3.846, 5.384], [1.282, 1.309, 5.4], [1.28, 6.368, 5.399], [-1.286, 6.399, 5.403], [-1.278, 3.819, 5.407], [3.823, 6.376, 5.424], [-1.275, 8.943, 5.442], [1.271, 3.823, 5.444], [-3.828, 5.142, 6.244], [1.277, 7.642, 6.275], [-1.295, 5.124, 6.308], [-1.288, 2.557, 6.336], [1.267, 5.115, 6.362], [3.861, 5.097, 6.347], [-1.271, 7.649, 6.36], [1.253, 2.575, 6.37], [-0.029, 5.027, 7.08], [0.029, 7.679, 7.096], [0.063, 0.21, 7.158], [-0.029, 2.28, 7.216], [-2.609, 5.163, 7.215], [2.537, 7.637, 7.23], [2.632, 5.095, 7.376], [2.523, 2.558, 7.397], [-2.807, 3.871, 8.059], [2.643, 6.394, 8.145], [-2.694, 6.354, 8.158], [2.625, 3.829, 8.234], [-0.151, 4.691, 8.435], [0.18, 7.774, 8.489], [0.837, 9.173, 8.516], [-0.343, 3.322, 8.904], [0.18, 1.186, 9.267], [-1.825, 5.237, 9.723], [2.117, 7.505, 9.767], [1.402, 4.468, 9.893], [-1.013, 8.535, 9.943], [-0.774, 3.236, 11.449], [-3.919, 4.409, 11.52], [2.214, 2.265, 11.612], [3.336, 5.45, 11.648], [0.193, 6.402, 11.646], [0.244, 1.252, 13.276], [-0.772, 8.404, 13.277], [-1.785, 5.319, 13.205], [2.272, 7.401, 13.235], [1.251, 4.318, 13.266], [-0.778, 3.287, 14.916], [3.32, 5.314, 14.962], [2.302, 2.261, 14.936], [-3.822, 4.307, 14.896], [0.256, 6.337, 14.95], [-1.811, 5.35, 16.614], [2.286, 7.393, 16.633], [1.26, 4.314, 16.657], [0.245, 1.259, 16.636], [-0.78, 8.411, 16.636], [2.24, 2.313, 18.296], [-3.86, 4.343, 18.273], [0.233, 6.422, 18.321], [-0.806, 3.337, 18.309], [3.256, 5.348, 18.333]]}}, {"contact_face": "(310)", "contact_strains_percent": [3.2, -2.1], "area_angstrom2": 52.2, "formula": "B73N73Nb36", "electron_barrier_eV": 2.54, "hole_barrier_eV": 3.24, "interface_energy_J_per_m2": 3.7, "rough_electron_barriers_at_the_semiconductors_upper_and_lower_faces_from_the_field_in_its_middle_eV": [2.29, 2.79], "k_mesh": [4, 4, 1], "largest_force_eV_per_angstrom": 0.54, "relaxation_settled": false, "thickest_mixed_layer_angstrom": 0.0, "contact_atoms": 36, "contact_atoms_over_3.6_angstrom_from_the_semiconductors": 20, "structure_from_the_learned_potential": {"lattice_angstrom": [[5.11, 5.11, 0.0], [-5.11, 5.11, 0.0], [-1.015, 3.116, 29.878]], "species": ["Nb", "Nb", "Nb", "Nb", "Nb", "Nb", "Nb", "Nb", "Nb", "Nb", "Nb", "Nb", "N", "N", "N", "N", "B", "B", "B", "B", "B", "B", "B", "B", "N", "N", "N", "N", "N", "N", "N", "N", "B", "B", "B", "B", "B", "B", "B", "B", "N", "N", "N", "N", "N", "N", "N", "N", "B", "B", "B", "B", "B", "B", "B", "B", "N", "N", "N", "N", "N", "N", "N", "N", "B", "B", "B", "B", "B", "B", "B", "B", "N", "N", "N", "N", "N", "N", "N", "N", "B", "B", "B", "B", "B", "B", "B", "B", "N", "N", "N", "N", "N", "N", "N", "N", "B", "B", "B", "B", "B", "B", "B", "B", "N", "N", "N", "N", "N", "N", "N", "N", "B", "B", "B", "B", "B", "B", "B", "B", "N", "N", "N", "N", "N", "N", "N", "N", "B", "B", "B", "B", "B", "B", "B", "B", "N", "N", "N", "N", "N", "N", "N", "N", "B", "B", "B", "B", "B", "B", "B", "B", "N", "N", "N", "N", "N", "B", "Nb", "Nb", "Nb", "Nb", "Nb", "Nb", "Nb", "Nb", "Nb", "Nb", "Nb", "Nb", "Nb", "Nb", "Nb", "Nb", "Nb", "Nb", "Nb", "Nb", "Nb", "Nb", "Nb", "Nb"], "cartesian_positions_angstrom": [[-1.27, 7.926, -12.213], [2.143, 7.894, -12.192], [0.42, 2.782, -12.197], [0.397, 5.864, -11.311], [-2.944, 5.866, -11.315], [3.836, 5.731, -11.211], [-1.276, 4.007, -9.966], [0.615, 8.974, -9.863], [1.951, 3.863, -9.863], [-1.274, 7.044, -9.278], [0.395, 1.728, -9.259], [2.166, 6.835, -9.257], [-1.278, 5.184, -8.17], [-1.275, 2.51, -8.144], [-3.911, 5.134, -8.129], [1.354, 5.133, -8.128], [-2.544, 5.137, -7.319], [-0.011, 5.135, -7.318], [-2.302, 7.679, -7.224], [-0.256, 7.679, -7.224], [-2.405, 2.564, -7.15], [-0.144, 2.561, -7.153], [-4.864, 5.111, -7.068], [2.309, 5.112, -7.068], [-0.027, 8.954, -6.336], [2.583, 3.845, -6.328], [-2.559, 3.842, -6.338], [-0.001, 3.835, -6.335], [-2.552, 6.399, -6.332], [0.001, 6.403, -6.33], [2.57, 6.382, -6.291], [-0.013, 1.27, -6.29], [-1.276, 6.38, -5.408], [-3.808, 3.827, -5.404], [1.25, 3.828, -5.397], [-1.28, 3.858, -5.402], [1.239, 6.407, -5.388], [-3.786, 6.401, -5.391], [3.838, 3.84, -5.379], [3.833, 6.374, -5.357], [-3.82, 5.11, -4.52], [1.269, 5.115, -4.516], [1.278, 7.676, -4.518], [1.279, 2.559, -4.516], [-1.278, 2.564, -4.52], [-1.281, 5.111, -4.512], [-1.275, 7.666, -4.521], [3.833, 5.105, -4.49], [5.123, 5.104, -3.593], [-0.003, 2.56, -3.597], [-2.552, 2.559, -3.596], [-2.549, 5.111, -3.596], [2.564, 2.556, -3.599], [2.546, 5.106, -3.592], [-0.007, 5.11, -3.598], [-0.004, 7.668, -3.6], [0.0, 1.278, -2.71], [0.0, 3.832, -2.71], [-2.555, 3.832, -2.71], [-2.555, 6.387, -2.71], [2.555, 3.832, -2.71], [2.555, 6.387, -2.71], [0.0, 6.387, -2.71], [0.0, 8.942, -2.71], [-3.832, 3.832, -1.807], [1.278, 1.278, -1.807], [3.832, 6.387, -1.807], [-1.278, 3.832, -1.807], [-1.278, 6.387, -1.807], [3.832, 3.832, -1.807], [1.278, 3.832, -1.807], [1.278, 6.387, -1.807], [-3.832, 5.11, -0.903], [1.278, 2.555, -0.903], [-1.278, 2.555, -0.903], [-1.278, 5.11, -0.903], [-1.278, 7.665, -0.903], [3.832, 5.11, -0.903], [1.278, 5.11, -0.903], [1.278, 7.665, -0.903], [-2.555, 2.555, 0.0], [-2.555, 5.11, 0.0], [5.11, 5.11, 0.0], [0.0, 2.555, 0.0], [0.0, 5.11, 0.0], [0.0, 7.665, 0.0], [2.555, 2.555, 0.0], [2.555, 5.11, 0.0], [-2.555, 3.832, 0.903], [-2.555, 6.387, 0.903], [0.0, 1.278, 0.903], [0.0, 3.832, 0.903], [0.0, 6.387, 0.903], [0.0, 8.942, 0.903], [2.555, 3.832, 0.903], [2.555, 6.387, 0.903], [3.832, 6.387, 1.807], [-1.278, 3.832, 1.807], [-3.832, 3.832, 1.807], [1.278, 1.278, 1.807], [1.278, 3.832, 1.807], [1.278, 6.387, 1.807], [-1.278, 6.387, 1.807], [3.832, 3.832, 1.807], [-1.278, 2.555, 2.71], [-1.278, 5.11, 2.71], [-3.832, 5.11, 2.71], [1.278, 2.555, 2.71], [1.278, 5.11, 2.71], [1.278, 7.665, 2.71], [-1.278, 7.665, 2.71], [3.832, 5.11, 2.71], [5.115, 5.109, 3.593], [-0.001, 2.562, 3.604], [2.545, 7.671, 3.599], [-2.559, 5.111, 3.593], [2.558, 2.567, 3.599], [2.551, 5.102, 3.59], [0.004, 5.109, 3.588], [0.01, 7.674, 3.604], [0.001, 1.268, 4.503], [-2.557, 6.387, 4.5], [-0.011, 3.85, 4.509], [2.569, 3.844, 4.513], [2.544, 6.374, 4.512], [0.006, 6.382, 4.517], [-2.584, 3.847, 4.526], [0.014, 8.957, 4.53], [1.283, 1.292, 5.378], [3.827, 6.368, 5.372], [1.281, 3.841, 5.379], [1.275, 6.321, 5.387], [-1.28, 6.369, 5.376], [-1.314, 3.847, 5.387], [-1.243, 8.966, 5.403], [-3.843, 3.868, 5.454], [1.284, 2.557, 6.244], [-1.316, 2.568, 6.276], [-1.248, 7.688, 6.291], [-1.301, 5.108, 6.318], [1.282, 5.088, 6.335], [3.865, 5.113, 6.349], [-3.838, 5.178, 6.397], [1.279, 7.695, 6.407], [2.58, 7.373, 7.098], [-0.003, 2.473, 7.107], [2.554, 2.549, 7.114], [-0.029, 7.388, 7.12], [0.009, 0.385, 7.247], [-0.041, 5.036, 7.229], [2.598, 5.063, 7.271], [-2.546, 5.29, 7.26], [0.007, 3.677, 8.11], [-0.145, 6.337, 8.116], [2.687, 6.374, 8.145], [2.537, 3.738, 8.141], [-2.504, 4.858, 8.651], [1.239, 3.494, 8.968], [-2.194, 6.888, 9.196], [-0.436, 1.674, 9.246], [1.211, 6.894, 9.631], [-0.576, 4.708, 9.992], [-3.93, 4.689, 10.072], [2.844, 4.743, 10.175], [1.161, 2.764, 11.336], [-0.642, 7.849, 11.465], [-2.199, 2.757, 11.504], [-2.314, 5.796, 12.315], [-0.527, 0.69, 12.343], [1.118, 5.798, 12.418], [-0.59, 3.79, 13.396], [2.827, 3.786, 13.404], [1.121, 8.906, 13.439], [1.119, 1.738, 14.482], [-0.599, 6.848, 14.51], [2.836, 6.861, 14.522], [-2.296, 4.836, 15.551], [1.109, 4.85, 15.521], [4.544, 4.851, 15.527], [-0.582, 2.796, 16.635], [-2.289, 7.931, 16.613], [1.115, 7.908, 16.643]]}, "structure_relaxed_in_r2scan": {"lattice_angstrom": [[5.11, 5.11, 0.0], [-5.11, 5.11, 0.0], [-1.023, 3.148, 29.679]], "species": ["Nb", "Nb", "Nb", "Nb", "Nb", "Nb", "Nb", "Nb", "Nb", "Nb", "Nb", "Nb", "N", "N", "N", "N", "B", "B", "B", "B", "B", "B", "B", "B", "N", "N", "N", "N", "N", "N", "N", "N", "B", "B", "B", "B", "B", "B", "B", "B", "N", "N", "N", "N", "N", "N", "N", "N", "B", "B", "B", "B", "B", "B", "B", "B", "N", "N", "N", "N", "N", "N", "N", "N", "B", "B", "B", "B", "B", "B", "B", "B", "N", "N", "N", "N", "N", "N", "N", "N", "B", "B", "B", "B", "B", "B", "B", "B", "N", "N", "N", "N", "N", "N", "N", "N", "B", "B", "B", "B", "B", "B", "B", "B", "N", "N", "N", "N", "N", "N", "N", "N", "B", "B", "B", "B", "B", "B", "B", "B", "N", "N", "N", "N", "N", "N", "N", "N", "B", "B", "B", "B", "B", "B", "B", "B", "N", "N", "N", "N", "N", "N", "N", "N", "B", "B", "B", "B", "B", "B", "B", "B", "N", "N", "N", "N", "N", "B", "Nb", "Nb", "Nb", "Nb", "Nb", "Nb", "Nb", "Nb", "Nb", "Nb", "Nb", "Nb", "Nb", "Nb", "Nb", "Nb", "Nb", "Nb", "Nb", "Nb", "Nb", "Nb", "Nb", "Nb"], "cartesian_positions_angstrom": [[-1.293, 7.859, -12.155], [2.133, 7.833, -12.148], [0.376, 2.726, -12.158], [0.399, 5.847, -11.246], [-2.969, 5.859, -11.266], [3.817, 5.663, -11.209], [-1.288, 4.006, -9.911], [0.704, 8.908, -9.75], [1.866, 3.806, -9.758], [-1.276, 7.02, -9.256], [0.306, 1.598, -9.267], [2.251, 6.703, -9.256], [-1.28, 5.202, -8.143], [-1.277, 2.512, -8.145], [-3.898, 5.128, -8.082], [1.338, 5.123, -8.083], [-2.558, 5.142, -7.304], [-0.001, 5.14, -7.303], [-2.356, 7.681, -7.225], [-0.199, 7.68, -7.226], [-2.422, 2.547, -7.153], [-0.133, 2.549, -7.155], [-4.961, 5.104, -7.113], [2.407, 5.098, -7.117], [-0.014, 8.937, -6.334], [2.577, 3.827, -6.327], [-2.553, 3.825, -6.342], [0.007, 3.823, -6.338], [-2.555, 6.415, -6.337], [0.005, 6.417, -6.336], [2.574, 6.374, -6.28], [-0.019, 1.271, -6.28], [-1.276, 6.39, -5.432], [-3.813, 3.821, -5.428], [1.266, 3.812, -5.424], [-1.274, 3.846, -5.428], [1.254, 6.407, -5.415], [-3.805, 6.392, -5.418], [3.839, 3.828, -5.41], [3.833, 6.376, -5.374], [-3.822, 5.104, -4.515], [1.275, 5.106, -4.529], [1.276, 7.673, -4.505], [1.28, 2.546, -4.509], [-1.276, 2.561, -4.506], [-1.273, 5.114, -4.526], [-1.279, 7.666, -4.512], [3.83, 5.097, -4.505], [5.11, 5.106, -3.615], [0.002, 2.558, -3.611], [-2.554, 2.558, -3.611], [-2.542, 5.11, -3.616], [2.559, 2.555, -3.612], [2.551, 5.107, -3.614], [-0.002, 5.11, -3.62], [-0.006, 7.666, -3.612], [0.0, 1.278, -2.71], [0.0, 3.832, -2.71], [-2.555, 3.832, -2.71], [-2.555, 6.387, -2.71], [2.555, 3.832, -2.71], [2.555, 6.387, -2.71], [0.0, 6.387, -2.71], [0.0, 8.942, -2.71], [-3.832, 3.832, -1.807], [1.278, 1.278, -1.807], [3.832, 6.387, -1.807], [-1.278, 3.832, -1.807], [-1.278, 6.387, -1.807], [3.832, 3.832, -1.807], [1.278, 3.832, -1.807], [1.278, 6.387, -1.807], [-3.832, 5.11, -0.903], [1.278, 2.555, -0.903], [-1.278, 2.555, -0.903], [-1.278, 5.11, -0.903], [-1.278, 7.665, -0.903], [3.832, 5.11, -0.903], [1.278, 5.11, -0.903], [1.278, 7.665, -0.903], [-2.555, 2.555, 0.0], [-2.555, 5.11, 0.0], [5.11, 5.11, 0.0], [0.0, 2.555, 0.0], [0.0, 5.11, 0.0], [0.0, 7.665, 0.0], [2.555, 2.555, 0.0], [2.555, 5.11, 0.0], [-2.555, 3.832, 0.903], [-2.555, 6.387, 0.903], [0.0, 1.278, 0.903], [0.0, 3.832, 0.903], [0.0, 6.387, 0.903], [0.0, 8.942, 0.903], [2.555, 3.832, 0.903], [2.555, 6.387, 0.903], [3.832, 6.387, 1.807], [-1.278, 3.832, 1.807], [-3.832, 3.832, 1.807], [1.278, 1.278, 1.807], [1.278, 3.832, 1.807], [1.278, 6.387, 1.807], [-1.278, 6.387, 1.807], [3.832, 3.832, 1.807], [-1.278, 2.555, 2.71], [-1.278, 5.11, 2.71], [-3.832, 5.11, 2.71], [1.278, 2.555, 2.71], [1.278, 5.11, 2.71], [1.278, 7.665, 2.71], [-1.278, 7.665, 2.71], [3.832, 5.11, 2.71], [5.115, 5.116, 3.61], [-0.003, 2.548, 3.609], [2.546, 7.675, 3.612], [-2.56, 5.119, 3.606], [2.56, 2.549, 3.612], [2.556, 5.105, 3.605], [-0.001, 5.103, 3.606], [0.008, 7.673, 3.62], [-0.01, 1.27, 4.518], [-2.539, 6.382, 4.513], [-0.013, 3.833, 4.502], [2.568, 3.837, 4.503], [2.551, 6.382, 4.503], [0.016, 6.383, 4.515], [-2.567, 3.848, 4.518], [0.024, 8.959, 4.529], [1.285, 1.282, 5.396], [3.82, 6.354, 5.398], [1.277, 3.842, 5.392], [1.283, 6.335, 5.41], [-1.259, 6.377, 5.406], [-1.308, 3.843, 5.404], [-1.242, 8.966, 5.424], [-3.824, 3.866, 5.462], [1.272, 2.559, 6.238], [-1.302, 2.559, 6.276], [-1.249, 7.69, 6.291], [-1.292, 5.102, 6.315], [1.283, 5.085, 6.341], [3.872, 5.107, 6.362], [-3.824, 5.16, 6.39], [1.291, 7.67, 6.369], [2.586, 7.394, 7.089], [-0.003, 2.487, 7.108], [2.545, 2.539, 7.106], [-0.021, 7.47, 7.179], [0.035, 0.306, 7.276], [-0.041, 5.046, 7.234], [2.596, 5.066, 7.28], [-2.538, 5.328, 7.254], [-0.021, 3.679, 8.084], [-0.158, 6.332, 8.086], [2.673, 6.395, 8.116], [2.525, 3.737, 8.126], [-2.482, 4.893, 8.638], [1.22, 3.499, 8.93], [-2.141, 6.933, 9.207], [-0.49, 1.656, 9.247], [1.174, 6.916, 9.592], [-0.618, 4.721, 9.967], [-3.975, 4.668, 9.995], [2.802, 4.728, 10.211], [1.132, 2.729, 11.274], [-0.638, 7.832, 11.466], [-2.236, 2.738, 11.461], [-2.331, 5.794, 12.295], [-0.576, 0.699, 12.28], [1.086, 5.801, 12.365], [-0.644, 3.765, 13.326], [2.769, 3.756, 13.339], [1.065, 8.936, 13.38], [1.058, 1.724, 14.406], [-0.627, 6.835, 14.452], [2.773, 6.83, 14.448], [-2.355, 4.794, 15.433], [1.033, 4.793, 15.4], [4.495, 4.805, 15.418], [-0.628, 2.75, 16.475], [-2.334, 7.886, 16.479], [1.068, 7.876, 16.497]]}}], "notes_on_the_results": {"notes": ["the relaxation of cell 4 stopped before it had settled, so those values aren't a fully relaxed interface's", "the search could add or remove atoms at the chemical potentials given, as if from a reservoir, and the interface energy includes what that gained; had the two crystals been their only source, with pure elements left over, the same cells would give 3.43 J/m², or less if those elements reacted in turn"]}, "run_times": ["structure search with the learned potential PET-MAD, 4 runs (181 to 196 atoms): 723 to 1,166 s each on 16 vCPUs (AMD EPYC, Intel Xeon).", "r²SCAN relaxation in our DFT code, 4 runs (181 to 196 atoms): 161 to 511 s each on 16 vCPUs (AMD EPYC).", "r²SCAN single point in our DFT code (192 atoms): 398 s on 16 vCPUs (AMD EPYC).", "r²SCAN single point in our DFT code, 3 runs (181 to 196 atoms): 106 to 222 s each on 16 vCPUs (AMD EPYC, Intel Xeon)."]}